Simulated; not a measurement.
{"formula": "Y2Mg15Zn2", "space_group": "R-3m", "property": "optical response and colour of a metal", "method": {"name": "r²SCAN", "program": "dft", "known_error": "In our tests on 21 metals, its reflectance near 633 nm missed the measured one by 4 percentage points in the median, but by 19 to 28 in copper, TiN and AuAl₂, and in an earlier test by 38 in VN."}, "notes": ["The spectrum is that of independent particles, without local fields or spin–orbit coupling. The free electrons' damping isn't calculated, but taken as 0.1 eV. The transitions between bands are smeared by 0.1 eV, and their lifetimes, which would smooth peaks and dips, are left out.", "A reflectance is a flat surface's at normal incidence, and the colour is that of its mirror reflection in daylight. They and ε are means over polarisations. The film is free-standing and has that mean ε, and the sunlight is AM1.5G. The sphere is far smaller than the wavelength, and a value for a range is a mean over photon energy.", "The lowest plasmon is taken as the first energy at which ε₁ rises through zero with an ε₂ under 2, or under 5 if that zero is sharp. The strongest peak of energy loss can lie far higher. Over 8 eV ε₁ often grazes zero, so the plasmon can be many eV wide, and another zero could have counted. Its energy hasn't been tested against measurement."], "values": {"unscreened_plasma_energy_of_free_electrons_eV": 3.31, "least_unscreened_plasma_energy_over_polarisations_eV": 3.19, "polarisation_of_plasmon_and_onset": "none, as they are those of the mean ε", "lowest_plasmon_eV": 11.04, "interband_onset_eV": null, "reflectance_percent": {"450 nm": 77, "550 nm": 75, "633 nm": 74, "650 nm": 74}, "permittivity_at_633_nm": {"ε1": -21, "ε2": 27}, "interband_ε2": {"0.5 eV": 131, "0.75 eV": 74, "1 eV": 57, "1.25 eV": 47, "1.5 eV": 43, "2 eV": 25, "3 eV": 8.0, "5 eV": 1.6}, "plasmonic_quality_−ε1/ε2_at_633_nm": 0.78, "colour_CIELAB": {"L*": 89, "a*": 0, "b*": -1, "C*": 2}, "sunlight_absorbed_by_an_opaque_piece_percent": 25, "daylight_through_a_10_nm_film_percent": 17, "width_of_hyperbolic_range_eV": 0.0, "absorption_of_a_small_sphere_in_water_um2_per_um3": {"400 to 700 nm": 9.6, "700 to 1350 nm": 3.0}, "mean_interband_ε2_from_800_to_2500_nm": 65}, "structure": {"cell": {"a": 10.017, "c": 15.003}, "sites": [["Y", "6c", 0, 0, 0.3196], ["Mg", "9d", 0.5, 0, 0.5], ["Mg", "18f", 0.3003, 0, 0], ["Mg", "18h", 0.1647, 0.8353, 0.4857], ["Zn", "6c", 0, 0, 0.0938]], "relaxed_in": "r²SCAN", "starting_structure": "a guess, made by putting other elements into a known structure and scaling its cell"}, "ground_state": {"method": "r²SCAN", "program": "dft", "energy_above_hull_meV_per_atom": 94, "magnetic_order": "none"}, "notes_on_the_results": {"notes": ["The free electrons' plasma energy is 3.31 eV (3.2 across c and 3.5 along c). With the transitions between bands, the lowest plasmon lies at 11.04 eV, where the mean ε₁ rises through zero and ε₂, with the free electrons' part, is 0.15.", "The mean ε₂ of the transitions between bands is already over 1 at 0.3 eV, the lowest energy that is looked at, so no onset is given. A clear window, in which it stays under 1 just above the plasmon, is looked for only where the plasmon lies under 5 eV.", "The absorption of a small sphere of it in water has no strong, clear peak between 0.5 and 5 eV, but rises to 224 μm² per μm³ by 5 eV. The sphere's plasmon needs ε₁ near −3.5 and a small ε₂."]}, "run_times": {"this_property": ["r²SCAN single point with independent-particle optics (19 atoms, 175 k-points, 231 bands, k·p interpolation between the k-points): 3.1 min on 16 vCPUs (Intel Xeon)."]}}